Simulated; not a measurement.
{"formula": "MgNi2O4", "space_group": "I4_1/a", "property": "effective masses", "method": {"name": "r²SCAN+U without spin–orbit coupling or phonons, as the bare bands' conductivity masses, averaged over each edge's carriers at 300 K", "program": "The DFT code and BoltzTraP2 26.3.1", "known_error": "We have no test on magnets, whose masses depend strongly on the functional and the U."}, "notes": ["A carrier's mass is the harmonic mean over directions.", "The distance to the next band is the least at one k-point, among the states within 0.1 eV of the edge.", "A density-of-states mass is that of one band with both spins which would hold as many carriers.", "The moments are held in their order, which a real crystal may have lost at 300 K. Another order, even of nearly the same energy, can halve or double a heavy mass.", "These masses can depend strongly on the U, and with the same U two codes differed by a quarter in one of our tests. Real carriers in such a crystal may hop as small polarons, which are left out.", "Coordinates of k are in the reciprocal axes of the conventional cell.", "The remaining notes are on the crystal's structure and ground state.", "In our tests on oxides, the gap in r²SCAN with a U missed measured ones by 0.5 eV on average, and was about as often too wide as too narrow.", "r²SCAN+U can choose the wrong magnetic order, or give one to a crystal that really has none.", "With a U, an order of the d orbitals can distort a crystal far more than it really does."], "caution": "Some of these results are doubtful; see the notes after them.", "values": {"electron_mass_mₑ": 1.8, "electron_masses_by_direction_mₑ": {"in the ab plane": 1.5, "along c": 2.5}, "electron_density_of_states_mass_mₑ": 2.6, "effective_density_of_conduction_states_at_300_K_per_cm3": 1.1e+20, "conduction_bottom_at": "near k = (0.71, 0.25, 0)", "distance_to_the_next_conduction_band_of_its_spin_eV": 0.03, "distance_to_the_conduction_bottom_of_the_other_spin_eV": 1.42, "hole_mass_mₑ": 1.8, "hole_masses_by_direction_mₑ": {"in the ab plane": 1.7, "along c": 2.1}, "hole_density_of_states_mass_mₑ": 1.1, "effective_density_of_valence_states_at_300_K_per_cm3": 2.9e+19, "valence_top_at": "Γ", "distance_to_the_next_valence_band_of_its_spin_eV": 0.12, "distance_to_the_valence_top_of_the_other_spin_eV": 1.15}, "structure": {"origin_choice": 2, "cell": {"a": 5.871, "c": 8.059}, "sites": [["Mg", "4a", 0, 0.25, 0.125], ["Ni", "8d", 0, 0, 0.5], ["O", "16f", 0.0266, 0.0212, 0.7339]], "relaxed_in": "r²SCAN+U (U = 2.4 eV on Ni)", "starting_structure": "a calculated one from the Materials Project"}, "ground_state": {"method": "r²SCAN+U", "program": "dft", "energy_above_hull_meV_per_atom": 33, "magnetic_order": "ferromagnetic"}, "notes_on_the_results": {"notes": ["The conduction band comes within 0.02 eV of its bottom at a point near k = (0.71, 0.25, 0) too.", "The gap of these bands, 0.38 eV, is well under HSE06's, 1.95, but HSE06 can overstate the gaps of such compounds, so either may be the nearer.", "The real crystal may be a metal, without these band edges.", "The remaining notes are on the crystal's structure and ground state.", "The crystal's relaxation began in space group C2/m with 14 atoms in the primitive cell, and ended within 0.03 Å of the higher symmetry of space group I4_1/a.", "Another structure of this formula, one from our own calculations in space group Imma, lies 30 meV per atom below the crystal."]}, "run_times": {"this_property": ["r²SCAN+U single point with band energies, 6 runs (14 atoms, 726 k-points, spin-polarised): from 45 s (bands at 1 k-point) to 61 s (bands at 290 k-points) on 16 vCPUs (AMD EPYC), summing to 5.6 min.", "BoltzTraP2, band interpolation and Boltzmann transport (14 atoms, 8 bands, 687 irreducible k-points): 17 s on 4 vCPUs (AMD EPYC).", "Together these used 90 vCPU-minutes."]}}